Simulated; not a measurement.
{"formula": "Bi2FeGaO6", "space_group": "Cm", "property": "effective masses", "method": {"name": "r²SCAN+U without spin–orbit coupling or phonons, as the bare bands' conductivity masses, averaged over each edge's carriers at 300 K", "program": "The DFT code and BoltzTraP2 26.3.1", "known_error": "We have no test on magnets, whose masses depend strongly on the functional and the U."}, "notes": ["A carrier's mass is the harmonic mean over directions.", "The distance to the next band is the least at one k-point, among the states within 0.1 eV of the edge.", "Spin–orbit coupling on its heavy atoms can change the masses markedly.", "The moments are held in their order, which a real crystal may have lost at 300 K. Another order, even of nearly the same energy, can halve or double a heavy mass.", "These masses can depend strongly on the U, and with the same U two codes differed by a quarter in one of our tests. Real carriers in such a crystal may hop as small polarons, which are left out.", "The remaining notes are on the crystal's structure and ground state.", "In our tests on oxides, the gap in r²SCAN with a U missed measured ones by 0.5 eV on average, and was about as often too wide as too narrow.", "With spin–orbit coupling a gap in r²SCAN+U is usually too narrow, so it needn't be nearer the real one than the gap without.", "r²SCAN+U can choose the wrong magnetic order, or give one to a crystal that really has none."], "structure": {"cell": {"a": 9.554, "b": 7.333, "c": 3.809, "beta": 93.58}, "sites": [["Bi", "4b", 0, 0.2497, 0], ["Fe", "2a", 0.285, 0, 0.4309], ["Ga", "2a", 0.7839, 0, 0.4304], ["O", "2a", 0.092, 0, 0.3791], ["O", "2a", 0.3503, 0, 0.9337], ["O", "2a", 0.5923, 0, 0.3797], ["O", "2a", 0.8481, 0, 0.93], ["O", "4b", 0.3571, 0.2542, 0.4254]], "relaxed_in": "r²SCAN+U (U = 2.5 eV on Fe)", "starting_structure": "a calculated one from the Alexandria database"}, "values": {"electron_mass_mₑ": 0.43, "electron_masses_by_direction_mₑ": {"along b": 0.4, "normal to the ab plane": 0.42, "along a": 0.46}, "electron_density_of_states_mass_mₑ": 0.42, "effective_density_of_conduction_states_at_300_K_per_cm3": 6.7e+18, "distance_to_the_next_conduction_band_of_its_spin_eV": 0.35, "hole_mass_mₑ": 1.3, "hole_masses_by_direction_mₑ": {"normal to the ab plane": 0.78, "along b": 1.3, "along a": 4.1}, "hole_density_of_states_mass_mₑ": 1.7, "effective_density_of_valence_states_at_300_K_per_cm3": 5.8e+19, "distance_to_the_next_valence_band_of_its_spin_eV": 0.0}, "ground_state": {"method": "r²SCAN+U", "program": "dft", "energy_above_hull_meV_per_atom": 21, "magnetic_order": "antiferromagnetic"}, "notes_on_the_results": {"notes": ["The magnetic cell is twice as large as the crystal's primitive cell. That folds the bands, so the next band can be the same one, brought from another wavevector."]}, "run_times": {"this_property": ["r²SCAN+U single point with band energies, 6 runs (20 atoms, 144 k-points, spin-polarised): from 39 s (bands at 46 k-points) to 2.4 min (bands at 320 k-points) on 16 vCPUs (AMD EPYC), summing to 9.7 min.", "BoltzTraP2, band interpolation and Boltzmann transport (20 atoms, 12 bands, 619 irreducible k-points): 28 s on 4 vCPUs (Intel Xeon).", "Together these used 2.6 vCPU-hours."]}}